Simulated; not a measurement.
{"formula": "Fr5O6At", "space_group": "C2/m", "property": "refractive index and optical absorption", "method": {"name": "r²SCAN+rVV10 by independent particles, moved to HSE06's gap, without excitons, local fields, phonons or spin–orbit coupling", "program": "dft", "known_error": "In our tests on 54 crystals with direct gaps over 1.2 eV, it missed the refractive index measured below the gap by 3% on average, while Abbe numbers were about a quarter too high, and absorption near the edge was often only half the measured."}, "notes": ["If p, d or f levels of At form a band edge, spin–orbit coupling mixes them, which can brighten a weak or forbidden transition, though not one that parity forbids, and can shrink the spread between polarisations.", "The onsets share the error of HSE06's gap. In our tests on 150 semiconductors to which it gave 1 to 4 eV, HSE06 missed the measured gap by 0.3 eV on average, and was up to about 1 eV too narrow in ionic ones.", "The remaining notes are on the crystal's structure and ground state.", "Nearly all the compounds of At and Fr from which the hull is built are copies of like elements' compounds, so a missing competing phase is likelier than usual.", "Spin–orbit coupling, left out unless a result names it, is strong in At. In our r²SCAN tests it raised four astatides' formation energies by 0.2 eV per At atom, lowered KAtF₄'s by as much, and narrowed the astatides' gaps by up to 0.9 eV.", "The gap in r²SCAN+rVV10 is typically 20 to 30% too narrow, by our tests."], "structure": {"cell": {"a": 7.251, "b": 12.526, "c": 6.911, "beta": 109.46}, "sites": [["Fr", "2a", 0, 0, 0], ["Fr", "4g", 0, 0.3314, 0], ["Fr", "4h", 0, 0.1665, 0.5], ["O", "4i", 0.3371, 0, 0.6891], ["O", "8j", 0.1734, 0.3864, 0.6763], ["At", "2d", 0, 0.5, 0.5]], "relaxed_in": "r²SCAN+rVV10", "starting_structure": "a guess, made by putting other elements into another crystal's structure, with its cell estimated from like compounds, by learned potentials and a fit to DFT's volumes"}, "values": {"refractive_index_at_long_wavelengths": 1.92, "electronic_permittivity": 3.67, "refractive_index_at_589_nm": 1.99, "refractive_index_at_589_nm_by_polarisation": {"along a": 1.96, "along b": 1.99, "perpendicular to the ab plane": 2.0}, "birefringence_at_long_wavelengths": 0.031, "birefringence_at_589_nm": 0.039, "abbe_number": null, "onset_of_direct_absorption_at_1_per_μm_eV": 2.86, "onset_above_band_gap_eV": 0.58, "onset_of_direct_absorption_at_10_per_μm_eV": 3.41, "direct_absorption_at_589_nm_per_μm": 0, "efficiency_of_an_ideal_solar_cell_0.5_μm_thick_by_direct_absorption_percent": 6.3}, "ground_state": {"method": "r²SCAN+rVV10", "program": "dft", "energy_above_hull_meV_per_atom": 0, "magnetic_order": "none"}, "notes_on_the_results": {"notes": ["Every transition is moved up by 0.99 eV, which makes the least direct gap 2.28 eV, as in HSE06. That is also its band gap.", "The transition across r²SCAN+rVV10's least direct gap, at Γ, is forbidden or nearly so: its Kane energy 2|p|²/m is under 0.01 eV. No transition at that point up to 3.0 eV higher has a mean Kane energy of 1 eV.", "Direct absorption that is under 1 per μm, but can still matter in a thick piece, begins at the least direct gap of 2.28 eV.", "Some polarisation reaches 1 per μm at 2.71 eV, and at 2.92 eV all of them do, a spread of 0.21 eV. The first polarisation lies nearly perpendicular to the bc plane and the last along b, 90° apart.", "Up to 9 eV, the mean ε₂, smoothed by 0.1 eV, has peaks of 2.0 at 3.6 eV and 7.1 at 7.6 eV.", "The mean index rises by 0.0839 from 656 to 486 nm, for an Abbe number of 11.8, which doesn't count, since the crystal absorbs at or near those wavelengths.", "Sunlight (AM1.5G) offers 9.3 mA/cm² above the band gap of 2.28 eV, of which a film 500 nm thick on a mirror, with no reflection at its front, absorbs 3.5. With only the radiative loss of a perfect absorber with that gap, a film's efficiency would be 6.3%."]}, "run_times": {"this_property": ["HSE06 single point with band energies (12 atoms, 60 k-points, bands at 4 k-points): 77 s on 32 vCPUs (Intel Xeon).", "r²SCAN+rVV10 single point with independent-particle optics, 2 runs (12 atoms, 4×4×4 k-mesh): 77 s (1 k-point for the optics, 19 empty bands) and 16 min (55 empty bands, k·p interpolation between the k-points) on 4 vCPUs (Intel Xeon).", "Together these used 1.9 vCPU-hours."]}}